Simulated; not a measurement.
{"property": "binding of a point defect to a dislocation", "host": "SiC", "host_structure": "zinc-blende", "dislocation": "30° Shockley partial", "burgers_vector": "1/6⟨112⟩, 1.78 Å long", "line": "⟨110⟩", "glide_plane": "{111}", "core": "Si core", "form": "glide set, with its core atoms paired along the line", "defect": "Ge in place of Si", "series": ["Substitutes for Si, and its vacancy, at the 30° Shockley partial (Si core) in 3C-SiC, by defect", "Ge in place of Si at the dislocations of 3C-SiC, by dislocation"], "definition": "The defect's energy in the perfect crystal less that at its best place found at the core, each over the same cell without it, so that a positive value means attraction. The defect is defined by the atoms added and removed, and may take any shape. The main value has the Fermi level at the middle of each method's own gap, and on each side the charge that HSE06 makes stable there, among those found. The cores' own bands keep their filling.", "cell": "A periodic cell of 576 atoms, 12.3 Å long along the line, has two straight dislocations of opposite sign, joined by a ribbon of intrinsic stacking fault. Each lies 15 Å from the nearest other, and the cell was strained to cancel its mean stress, except along the line. The two cores are chemically unlike. One dislocation takes the defect.", "method": "Plane-wave PAW DFT in our DFT code, at 0 K, with no vibrations or spin–orbit coupling. Every run has a cutoff of 330 eV (the middle of its fade, and below the program's default for many elements) and Gaussian smearing of 0.01 eV. r²SCAN relaxed the structures, at its own lattice. The values in HSE06 and a dielectric-dependent r²SCAN hybrid (15.3% exact exchange, which is 1/ε∞ in r²SCAN) are single points on those. Each supercell's energy follows our DFT code's search for lower electronic states, magnetic ones included. The reference is a perfect supercell of 576 atoms with the same length along the line. Forces are under 0.02 eV/Å, at the k-point (¼, ¼, ¼). Charged cells have Kumagai and Oba's correction, with r²SCAN's static permittivity (a mean of 9.8), and the two cells are aligned by the potential at the atoms farthest from the cores. A charge counts only where our own test finds its carriers bound to the defect, and not spread through the cell or along a core. A carrier that only a hybrid's own relaxation would trap is missed.", "search": "At the core the learned potential PET-MAD made 62 relaxations, from unlike sites and from random leaps. At each charge of the main search another learned potential relaxed 41 starts. DFT relaxed 18 structures: the lowest of those and some sites picked for their strain or bonding, and at other charges its own lowest and some with a bond opened. The perfect crystal was searched likewise, with 3 in DFT.", "known_errors": "This kind of calculation missed its small check against measurements. In Si, r²SCAN binds neutral O 44% and neutral B 90% more strongly than measured, and neutral Au 53% more weakly, though measurements average over sites. A weaker check of sites, mostly against images of nitride alloys, passed with 9 of 10: in eight cases in GaN, AlN and diamond (four from one experiment) r²SCAN puts the solute on the observed side of the core, as its size alone would, and in GaN it picks the dislocation that gathers more Al, but not the one that gathers more Mg. Binding energies in other hosts, and the charge levels, are unchecked. In 15 repeats, a cell with 1.8 times the atoms changed r²SCAN's binding by 0.025 eV (3%) on average, and by up to 0.08 eV (20%) for a charged dopant in GaAs. In 5, a longer line changed it by 0.016 eV (1%) on average. In 29 random cases, two searches from different seeds, one twice as wide and neither with exchanges of atoms, gave main values within 0.05 eV in 25. For a vacancy and an interstitial in SiC they differed by 0.6 and 0.7 eV (19 and 66%). In 6 cases the energy at some charge differed by over 0.1 eV, so the other charges and the levels are less sure. On 67 bindings in 14 semiconductors, r²SCAN in VASP differed by 0.024 eV (2%) on average, and at most by 0.18 eV (43%), for Cu in InP. That leaves out five in which VASP ended in another spin state, and those in which it gave no value. In 58 tests of r²SCAN, PBEsol and RPBE on small cells, these settings gave forces within 0.5% of those at 600 eV with the default cores.", "charge": {"at_the_core": 0, "in_the_perfect_crystal": 0}, "binding_energy_eV": {"r²SCAN": 0.19, "HSE06": 0.2, "dielectric-dependent r²SCAN hybrid": 0.19}, "agreement": "All find attraction. They span 0.01 eV, or 5% of their mean size.", "by_charge": {"+2": {"r²SCAN at the core": "4 C at 1.97–2.01 Å, 0.0 μB, but not stable while the clean core is neutral, so the core itself may hold these carriers", "r²SCAN in the perfect crystal": "leaves holes in a band"}, "+1": {"r²SCAN at the core": "4 C at 1.97–2.01 Å, 1.0 μB, but not stable while the clean core is neutral, so the core itself may hold these carriers", "r²SCAN in the perfect crystal": "not calculated"}, "0": {"r²SCAN at the core": "4 C at 1.97–2.01 Å, 0.0 μB", "r²SCAN in the perfect crystal": "4 C at 1.96 Å, 0.0 μB", "binding_eV": {"r²SCAN": 0.19, "HSE06": 0.2}}, "−2": {"r²SCAN at the core": "leaves electrons in a band", "r²SCAN in the perfect crystal": "leaves electrons in a band"}}, "charge_levels": {"about": "Transitions between the charges that count, in eV above the perfect crystal's valence edge, so with no shallow, hydrogen-like ones. HSE06 has only the charges that r²SCAN makes stable, or nearly so, in or near its gap, at the core or in the crystal. The core's are given only within the window in which the clean core stays neutral, as judged by the clean array's bands and by opening a bond to trap two carriers.", "r²SCAN": {"crystal's_gap": 1.72, "in_the_perfect_crystal": "none found", "window": [0.49, 1.72], "at_the_core": "none found", "binding_eV_with_the_Fermi_level_at_the_window's_ends": [0.19, 0.19]}, "HSE06": {"crystal's_gap": 2.23, "in_the_perfect_crystal": "none found", "window": [0.77, 2.23], "at_the_core": "none found", "binding_eV_with_the_Fermi_level_at_the_window's_ends": [0.22, 0.2]}}, "by_place": {"about": "r²SCAN's binding at each unlike place that it relaxed, with the charge 0 there and in the perfect crystal.", "columns": ["x from the core's middle (Å)", "y", "the clean site's volume (% over the crystal's)", "nearest atoms", "binding (eV)"], "rows": [[1.5, -2.1, 5.8, "4 C at 1.97–2.01 Å", 0.19], [0.1, 0.6, 11.1, "3 C + 1 Si at 1.92–2.39 Å", 0.18], [1.5, -2.1, 5.2, "4 C at 1.97–2.03 Å", 0.17], [0.1, 0.6, 11.9, "3 C + 1 Si at 1.92–2.39 Å", 0.17], [-7.9, 7.9, 0.1, "4 C at 1.95–1.96 Å", 0.0, "between the dislocations"], [-0.8, 3.0, -4.6, "4 C at 1.92–1.96 Å", -0.18]]}, "structures_in_r²SCAN": {"about": "Of the main states. Atoms are given in Å from the guest, with z along the line, and at the core y normal to {111}. The crystal's nearest neighbours are 1.89 Å apart. A Löwdin charge depends on its basis, and suits only a comparison of the two places.", "clean_core": {"period_ang": 6.16, "in_6.16_ang_of_line": {"rings_of_3_4_5_or_7_atoms": {"5": 3}, "atoms_without_their_four_usual_neighbours": {"Si bonded to 3 C and 1 Si": 2}}, "shortest_and_longest_bonds_ang": {"Si–C": [1.84, 2.0], "Si–Si": [2.37, 2.37]}, "least_and_greatest_bond_angle_deg": [91, 124]}, "at_the_core": {"ang_from_the_core's_middle": 2.6, "side": "away from the extra half-plane (stretched)", "clean_site's_Voronoi_volume_percent_over_the_crystal's": 5.8, "clean_site's_neighbours": {"C": 4}, "electron's_potential_energy_at_the_clean_site_over_the_far_atoms'_eV": -0.3, "nearest_atoms": "4 C at 1.97–2.01 Å", "ang_off_its_site": 0.01, "host_atoms_that_moved_over_0.3_bonds": 0, "Lowdin_charge_e": 0.88, "moment_added_to_the_cell_muB": 0.0, "atoms": ["Ge 0.00 0.00 0.00", "C 0.95 -0.68 -1.59", "C 0.96 -0.68 1.59", "C 0.17 1.96 0.31", "C -1.89 -0.61 -0.33", "Si 1.12 2.53 -1.21", "Si -2.82 0.02 1.13", "Si 0.89 -2.56 1.47", "Si 0.04 -0.01 3.09", "Si 0.04 -0.01 -3.10", "Si 2.75 -0.04 -1.47", "Si -1.84 -2.52 -0.27", "Si 0.89 -2.56 -1.62", "Si 2.76 -0.04 1.62", "Si -1.42 2.72 0.95", "Si 1.16 2.51 1.86", "C 0.28 1.86 -2.76", "C -1.81 -0.57 2.75"]}, "in_the_perfect_crystal": {"nearest_atoms": "4 C at 1.96 Å", "ang_off_its_site": 0.0, "host_atoms_that_moved_over_0.3_bonds": 0, "Lowdin_charge_e": 0.88, "moment_added_to_the_cell_muB": 0.0, "relaxation_volume_from_the_cell's_pressure_ang3": 3.0, "atoms": ["Ge 0.00 0.00 0.00", "C 0.92 -0.65 1.60", "C 0.92 -0.65 -1.60", "C -1.84 -0.65 0.00", "C 0.00 1.96 0.00", "Si 0.00 0.00 3.09", "Si 0.00 0.00 -3.09", "Si 1.79 2.53 0.00", "Si -1.79 -2.53 0.00", "Si 0.90 -2.53 1.55", "Si 2.68 0.00 1.55", "Si -0.89 2.53 1.55", "Si -2.68 0.00 1.55", "Si -0.89 2.53 -1.55", "Si 2.68 0.00 -1.55", "Si -2.68 0.00 -1.55", "Si 0.90 -2.53 -1.55"]}}, "run_times": ["r²SCAN relaxation of the host alone in the dipole's cell, with a search for lower electronic states, in our DFT code (576 atoms): 290 s on 16 vCPUs (AMD EPYC).", "a search of a defect's sites and shapes, with the learned potential PET-MAD, 2 runs (576 atoms): 233 to 284 s each on 16 vCPUs (AMD EPYC).", "r²SCAN relaxation of the defect in the dipole's cell, with a search for lower electronic states, in our DFT code, 18 runs (576 atoms): 18 to 39 s each on one H100.", "relaxations with a learned potential, and not DFT, 7 runs (576 atoms): 5 to 12 s each on one shared H100.", "r²SCAN relaxation of the host after the guest has left, in the dipole's cell, with a search for lower electronic states, in our DFT code (576 atoms): 20 s on one H100.", "HSE06 single point of the defect in the dipole's cell, with a search for lower electronic states, in our DFT code, 3 runs (576 atoms): 30 s each on one H100.", "HSE06 single point of the host alone in the dipole's cell, with a search for lower electronic states, in our DFT code (576 atoms): 27 s on one H200.", "r²SCAN relaxation of carriers that the clean core traps, in the dipole's cell, with a search for lower electronic states, in our DFT code, 2 runs (576 atoms): 298 to 303 s each on 16 vCPUs (AMD EPYC).", "HSE06 single point of carriers that the clean core traps, in the dipole's cell, with a search for lower electronic states, in our DFT code (576 atoms): 28 s on one H200.", "dielectric-dependent r²SCAN hybrid single point of the defect in the dipole's cell, with a search for lower electronic states, in our DFT code (576 atoms): 40 s on one H100.", "dielectric-dependent r²SCAN hybrid single point of the host alone in the dipole's cell, with a search for lower electronic states, in our DFT code (576 atoms): 38 s on one H200.", "r²SCAN relaxation of the host alone in the perfect supercell, with a search for lower electronic states, in our DFT code (576 atoms): 245 s on 16 vCPUs (AMD EPYC).", "r²SCAN relaxation of the defect in the perfect supercell, with a search for lower electronic states, in our DFT code, 3 runs (576 atoms): 18 to 27 s each on one H100.", "HSE06 single point of the defect in the perfect supercell, with a search for lower electronic states, in our DFT code (576 atoms): 30 s on one H100.", "HSE06 single point of the host alone in the perfect supercell, with a search for lower electronic states, in our DFT code (576 atoms): 29 s on one H200.", "dielectric-dependent r²SCAN hybrid single point of the defect in the perfect supercell, with a search for lower electronic states, in our DFT code (576 atoms): 40 s on one H100.", "dielectric-dependent r²SCAN hybrid single point of the host alone in the perfect supercell, with a search for lower electronic states, in our DFT code (576 atoms): 36 s on one H200."]}